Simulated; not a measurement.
{"formula": "V2Pd4Pt3", "space_group": "C2/m", "property": "electric field gradients and quadrupole couplings", "method": {"name": "r²SCAN", "program": "our DFT code", "known_error": "These runs use our DFT code's usual PAW data, as the ground state did."}, "notes": ["The gradients are for atoms at rest. Vzz is the tensor's principal value of largest size. A coupling is the size of eQVzz/h, for the isotope's tabulated quadrupole moment Q (Stone, IAEA, INDC(NDS)-0833, 2021). A site's number counts its element's sites in the structure's order.", "Spin–orbit coupling is left out, which can move the gradients at and beside Pt. In our tests it moved some heavy elements' by next to nothing, and Bi's in Bi₂Se₃ by over half.", "The gradients are those of the magnetic state, whose order, uneven filling of the orbitals or slight distortion can give a site a gradient or an asymmetry that the structure's symmetry forbids. Where it makes a site's atoms differ, the largest is given. An NQR line leaves out the hyperfine field of that order, which would split it.", "The remaining notes are on the crystal's structure and ground state.", "r²SCAN can give a metal moments that are too large, or that the real one lacks, and can choose the wrong order."], "caution": "Some of these results are doubtful; see the notes after them.", "structure": {"cell": {"a": 8.792, "b": 3.86, "c": 8.235, "beta": 109.73}, "sites": [["V", "4i", 0.3308, 0, 0.7723], ["Pd", "4i", 0.0015, 0, 0.6714], ["Pd", "4i", 0.3331, 0, 0.1075], ["Pt", "2a", 0, 0, 0], ["Pt", "4i", 0.328, 0, 0.4402]], "relaxed_in": "r²SCAN", "starting_structure": "a calculated one from the Alexandria database"}, "values": {"sites": {"V": {"Vzz_1e21_V_per_m2": 0.78, "asymmetry": 0.83, "isotope": "51V", "quadrupole_coupling_size_MHz": 0.976, "highest_NQR_line_MHz": 0.194}, "Pd1": {"Vzz_1e21_V_per_m2": -2.48, "asymmetry": 0.83, "isotope": "105Pd", "quadrupole_coupling_size_MHz": 39.6, "highest_NQR_line_MHz": 10.8}, "Pd2": {"Vzz_1e21_V_per_m2": 3.27, "asymmetry": 0.21, "isotope": "105Pd", "quadrupole_coupling_size_MHz": 52.2, "highest_NQR_line_MHz": 15.5}, "Pt1": {"Vzz_1e21_V_per_m2": -18.4, "asymmetry": 0.12, "Vzz_axis": "at 44° to its shortest bond (to Pd)"}, "Pt2": {"Vzz_1e21_V_per_m2": -8.36, "asymmetry": 0.72, "Vzz_axis": "at 83° to its shortest bond (to V)"}}}, "ground_state": {"method": "r²SCAN", "program": "our DFT code", "energy_above_hull_meV_per_atom": 44, "magnetic_order": "antiferromagnetic"}, "notes_on_the_results": {"notes": ["By Löwdin's projections in our DFT code, Pt1's d orbitals hold 9.03 electrons, and dxy + dx²−y² − (dxz + dyz)/2 − dz² is −0.04, with z along the axis of Vzz; Pt2's d orbitals hold 8.97 electrons, and dxy + dx²−y² − (dxz + dyz)/2 − dz² is −0.04, with z along the axis of Vzz. These counts move charge from anions to cations, so they compare only between sites with like neighbours, and to about 0.03 electron. A positive imbalance makes Vzz more positive, but uneven p orbitals, which aren't counted, often outweigh it.", "The gradient at Pd1, Pd2, Pt1 and Pt2 is what is left of large parts that cancel. In our repeats of gradients over 0.3 × 10²¹ V/m² that passed our other checks, our DFT code's and VASP's sizes differed by over a quarter at 3 of 36 sites of Pd.", "At V, Pd1 and Pd2, a coarser mesh of k-points may change the gradient by up to a quarter, or by 0.04 × 10²¹ V/m² where it is small.", "We haven't compared a gradient at Pt1 and Pt2 with measurement, so the known error doesn't cover it.", "Where the asymmetry is near 1, Vzz's sign and axis say little."]}, "run_times": {"this_property": ["Our DFT code, r²SCAN single point with electric field gradients (18 atoms, 728 k-points, spin-polarised): 3.1 min on 60 vCPUs (Intel Xeon).", "Our DFT code, r²SCAN single point with electric field gradients on a coarser k-mesh as a check (18 atoms, 360 k-points, spin-polarised): 4.6 min on 16 vCPUs (Intel Xeon).", "Our DFT code, r²SCAN single point, 2 runs (18 atoms, 360 k-points, spin-polarised): 2.4 to 7.6 min each on 16 vCPUs (AMD EPYC).", "Together these used 7.0 vCPU-hours."]}}